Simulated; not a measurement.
{"formula": "Ni2(TeO3)Cl2", "space_group": "P2_1/m", "property": "magnetic ground state among collinear orders", "method": {"name": "r²SCAN+U+rVV10 (U = 2.4 eV on Ni)", "program": "dft", "known_error": "On oxides and halides with a U in our tests, it told rightly whether a magnet has a net moment or is an antiferromagnet in 158 of 184, missed measured ordered moments by 0.3 μB on average, and gave an order to 10 of 11 that really have none. Its competing phases and elements may have used any of our builds. Put on one zero, their energies agreed within 0.13 meV per atom in nine of ten, but about one magnetic run in fifty ended in another state."}, "notes": ["The moments are spins alone, and a site's is that within a sphere whose radius is about 0.4 of its atom's shortest bond.", "A label such as Ni1 counts that element's sites, in the structure's order.", "The values with spin–orbit coupling rest on a further run, with no atom moved and the spins started along c. All the others leave it out.", "In our tests on oxides of divalent Mn or Ni, the gap in r²SCAN with a U was mostly too narrow, by up to 1.8 eV."], "caution": "Some of these results are doubtful; see the notes after them.", "values": {"magnetic_order": "antiferromagnetic", "kind_of_order_is_decided_in_this_method": true, "net_moment_μB_per_formula_unit": 0.0, "site_moments_μB": {"Ni1": [1.67, -1.67], "Ni2": [1.64, -1.64], "Cl1": [0.04, -0.04], "Cl2": [0.09, -0.09], "O1": [0.03, -0.03]}, "with_spin_orbit": {"sizes_of_spin_moments_μB": {"Ni": 1.66}}, "without_it_on_the_same_k_points": {"sizes_of_spin_moments_μB": {"Ni": 1.66}}, "list_of_orders": [{"order": "the ground state's order (spins opposed in all of the Ni1–Ni2 pairs at 2.89 Å, none at 3.94 Å, all of the Ni2–Ni2 pairs at 5.05 Å and all at 5.89 Å)", "energy_meV_per_magnetic_atom": -14.4}, {"order": "spins opposed in half of the Ni1–Ni2 pairs at 2.89 Å, half at 3.94 Å, all of the Ni2–Ni2 pairs at 5.05 Å and none at 5.89 Å", "energy_meV_per_magnetic_atom": -14.2}, {"order": "spins opposed in all of the Ni1–Ni2 pairs at 2.89 Å, none at 3.94 Å, all of the Ni2–Ni2 pairs at 5.05 Å and none at 5.89 Å", "energy_meV_per_magnetic_atom": -14.1}, {"order": "parallel spins", "energy_meV_per_magnetic_atom": 0}]}, "structure": {"cell": {"a": 5.025, "b": 6.65, "c": 8.026, "beta": 106.1}, "sites": [["Ni", "2a", 0, 0, 0], ["Ni", "2e", 0.2693, 0.25, 0.8014], ["Te", "2e", 0.6072, 0.25, 0.2583], ["Cl", "2e", 0.1646, 0.25, 0.5013], ["Cl", "2e", 0.7466, 0.25, 0.7937], ["O", "2e", 0.2611, 0.25, 0.0696], ["O", "4f", 0.2381, 0.541, 0.8387]], "relaxed_in": "r²SCAN+U+rVV10 (U = 2.4 eV on Ni)", "starting_structure": "a calculated one from the Open Quantum Materials Database"}, "ground_state": {"method": "r²SCAN+U+rVV10", "program": "dft", "energy_above_hull_meV_per_atom": 18}, "notes_on_the_results": {"notes": ["By their coarse meshes of k-points, the list's energies can be several meV off.", "Spins are opposed in all of the Ni1–Ni2 pairs at 2.89 Å and in none of the Ni1–Ni1 pairs at 3.33 Å. The pairs that Cl bridges at over 140° are Ni–Cl–Ni at 5.02 Å (177°), all opposed.", "This is the lowest state found from 16 collinear starts. The list's distances and energies, per Ni, are from rougher runs with fewer k-points, on the structure relaxed from parallel spins. With the two compared states relaxed and with the full k-points, this state lies 15.0 meV per Ni below parallel spins. The list leaves out further states, from −14.0 up."]}}